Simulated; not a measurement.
{"formula": "TaSi2", "space_group": "P6_222", "property": "surface energy and work function", "of": {"face": "(0 0 0 1)", "termination": "TaSi2, with TaSi2 at 2.18 Å beneath it as cut"}, "method": {"name": "r²SCAN on a slab", "program": "dft", "known_error": "In our r²SCAN tests, work functions were 0.2 eV too low on average and up to 0.7 (37 faces of 16 crystals), and five elements' mean surface energies within 21% of measurement; compounds' are untested."}, "notes": ["The surface stress is rough: in our test on one face of a metal, it went from 0.8 to 1.9 N/m with the mesh and the thickness.", "The cut breaks 20.2 Ta–Si (2.60 Å), 10.1 Si–Si (2.55 Å) and 10.1 Ta–Ta (3.24 Å) bonds per nm², for the two new faces together.", "The slab is bare and stoichiometric. A learned potential (PET-OMat) chose its cut and starting positions, from which r²SCAN relaxed it. A reconstruction may have been missed, and no other thickness was tried.", "The values leave out spin–orbit coupling."], "structure": {"cell": {"a": 4.78, "c": 6.555}, "sites": [["Ta", "3c", 0.5, 0, 0], ["Si", "6i", 0.1583, 0.3166, 0]], "relaxed_in": "r²SCAN", "starting_structure": "a calculated one from the Materials Project", "slab": {"atoms": 18, "thickness_A": 13.1, "surface_cell": {"a": 4.78, "b": 4.78, "gamma": 120.0}}}, "values": {"surface_energy_J_per_m2": 2.51, "work_function_eV": 4.21, "tensile_surface_stress_averaged_over_directions_N_per_m": 4.0, "outer_atoms_move_out_from_slab_middle_A": {"Ta": -0.08, "Si": 0.1}}, "measured": ["Measured on TaSi2 (P6222): work function 4.71 eV (298 K)."], "ground_state": {"method": "r²SCAN", "program": "dft", "energy_above_hull_meV_per_atom": 0, "magnetic_order": "none"}, "run_times": {"this_property": ["The learned potential PET-OMat, screening and relaxations of candidate slabs, 4 runs (at most 112 atoms): from 34 s (1 face) to 2.2 min (14 faces) on 16 vCPUs, summing to 4.3 min.", "r²SCAN relaxation in a fixed cell, 5 runs (cell with vacuum): from 49 s (18 atoms, 64 k-points, 8 steps) to 7.8 min (54 atoms, 24 k-points, 7 steps) on 16 vCPUs, summing to 18 min.", "r²SCAN single point, 6 runs: from 28 s (18 atoms, 144 k-points, cell with vacuum) to 2.2 min (54 atoms, 60 k-points, cell with vacuum) on 16 vCPUs (AMD EPYC), summing to 6.2 min.", "r²SCAN single point, 3 runs (9 atoms): from 30 s (1,440 k-points) to 2.9 min (1,596 k-points) on 4 vCPUs (Intel Xeon), summing to 5.3 min.", "Together these used 7.9 vCPU-hours.", "These runs were for 5 cuts of its faces together."]}}